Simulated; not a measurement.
{"formula": "HgIr2O6", "space_group": "C2/m", "property": "magnetic ground state among collinear orders", "method": {"name": "r²SCAN", "program": "The DFT code, and the DFT code for spin–orbit coupling, in r²SCAN's locally collinear form", "known_error": "On insulators without a U in our tests, it told rightly whether a magnet has a net moment or is an antiferromagnet in 124 of 135, missed measured ordered moments by 0.4 μB on average, and gave an order to 9 of 22 that really have none. Its competing phases and elements may have used any of our builds. Put on one zero, their energies agreed within 0.13 meV per atom in nine of ten, but about one magnetic run in fifty ended in another state."}, "notes": ["The moments are spins alone, and a site's is that within a sphere whose radius is about 0.4 of its atom's shortest bond. That holds only a third to three quarters of a 4d or 5d ion's spin.", "A label such as O2 counts that element's sites, in the structure's order.", "The values with spin–orbit coupling rest on a further run, with no atom moved and the spins started along c. All the others leave it out.", "With spin–orbit coupling a gap in r²SCAN is usually too narrow, so it needn't be nearer the real one than the gap without.", "The magnetic orders were compared without spin–orbit coupling, which is strong on Ir, and can change which is lowest."], "caution": "Some of these results are doubtful; see the notes after them.", "values": {"magnetic_order": "antiferromagnetic", "kind_of_order_is_decided_in_this_method": true, "net_moment_μB_per_formula_unit": 0.0, "site_moments_μB": {"Ir": [0.64, -0.64], "O2": [0.24, -0.24]}, "with_spin_orbit": {"sizes_of_spin_moments_μB": {"Ir": 0.56, "O": {"from": 0.01, "to": 0.21}}}, "without_it_on_the_same_k_points": {"sizes_of_spin_moments_μB": {"Ir": 0.65, "O": {"from": 0.0, "to": 0.24}}}, "list_of_orders": [{"order": "the ground state's order (spins opposed in 1/3 of the Ir–Ir pairs at 3.03 Å and all at 4.73 Å)", "energy_meV_per_magnetic_atom": -29}, {"order": "spins opposed in 1/3 of the Ir–Ir pairs at 3.03 Å and none at 4.73 Å", "energy_meV_per_magnetic_atom": -18.9}, {"order": "spins opposed in none of the Ir–Ir pairs at 3.03 Å and all at 4.73 Å (0.4 μB on Ir)", "energy_meV_per_magnetic_atom": -4.5}, {"order": "parallel spins (0.4 μB on Ir)", "energy_meV_per_magnetic_atom": 0}]}, "structure": {"cell": {"a": 5.178, "b": 9.221, "c": 4.807, "beta": 93.58}, "sites": [["Hg", "2a", 0, 0, 0], ["Ir", "4h", 0, 0.3346, 0.5], ["O", "4i", 0.3631, 0, 0.276], ["O", "8j", 0.1985, 0.1851, 0.7137]], "relaxed_in": "r²SCAN", "starting_structure": "a calculated one, made by putting other elements into a structure from the Materials Project or the Crystallography Open Database and relaxing it with the learned potential PET-OMat"}, "ground_state": {"method": "r²SCAN", "program": "The DFT code, and the DFT code for spin–orbit coupling, in r²SCAN's locally collinear form", "energy_above_hull_meV_per_atom": 92}, "notes_on_the_results": {"notes": ["By their coarse meshes of k-points, the list's energies can be several meV off.", "The crystal's relaxation began in space group P-31m with 9 atoms in the primitive cell, and didn't keep that symmetry.", "Spins are parallel out to 3.02 Å, and opposed in all of the Ir–Ir pairs at 3.05 Å.", "This is the lowest state found from nine collinear starts. The list's distances and energies, per Ir, are from rougher runs with fewer k-points, on the structure relaxed from parallel spins. With the two compared states relaxed and with the full k-points, this state lies 50 meV per Ir below parallel spins. The list leaves out further states, from +29 up.", "Without a U, the gap in r²SCAN of a compound with moments on an open d shell can be several times too narrow.", "By the formula's charges, its Ir has four 5d electrons, and in an octahedron spin–orbit coupling usually leaves such an ion with no moment (J = 0). So the real crystal may well have no moments on Ir, and no order of them. In our tests K₂OsBr₆ and Ba₂YIrO₆ kept their moments even with the coupling, though both are really non-magnetic (Warzanowski et al., doi:10.1103/PhysRevB.108.125120, 2023; and Hammerath et al., arXiv:1707.06027, 2017).", "The two runs' gaps are none with the coupling and 0.16 eV without it, where one under 0.05 eV counts as none. The spins' common axis was held where it started, and another may be lower in energy.", "With spin–orbit coupling, Ir's spin density can point many ways within each atom, and r²SCAN has no unique form for that. The run with it takes the locally collinear form, which follows the spin's direction at each point. The gap and Ir's spin can depend strongly on that choice, and on the code. The projected form, which is the DFT code's default and takes only the spin along one axis, tends to give narrower gaps, and the multicollinear form wider ones. None is known to be the most accurate.", "The integral of the spin density's size, whatever its direction, is 2.67 μB per formula unit with the coupling and 3.08 without it."]}}